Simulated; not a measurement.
{"formula": "BaGdNiFeO5", "space_group": "P4mm", "property": "band gap", "method": {"name": "HSE06, without phonons or spin–orbit coupling", "program": "dft", "known_error": "In our tests on 44 magnetic insulators of 3d metals, HSE06 missed the measured gap, mostly an edge of absorption, by 0.7 eV on average, and was usually too wide."}, "notes": ["Whether the gap is direct is judged in the zone of the magnetic cell, which is twice as large as the crystal's primitive cell and folds its bands.", "HSE06 with spin–orbit coupling isn't set up here for magnets.", "The remaining notes are on the crystal's structure and ground state.", "r²SCAN+U can choose the wrong magnetic order, or give one to a crystal that really has none."], "values": {"band_gap_eV": 2.19, "gap_type": "indirect", "least_direct_gap_eV": 2.72, "band_gap_with_spin_orbit_eV": null, "sizes_of_the_largest_moments_within_atomic_spheres_μB": {"Gd": 6.9, "Fe": 3.76, "Ni": 1.6, "O": 0.16}}, "structure": {"cell": {"a": 3.928, "c": 7.548}, "sites": [["Ba", "1a", 0, 0, 0], ["Gd", "1a", 0, 0, 0.47], ["Ni", "1b", 0.5, 0.5, 0.2398], ["Fe", "1b", 0.5, 0.5, 0.7266], ["O", "1b", 0.5, 0.5, 0.9727], ["O", "2c", 0.5, 0, 0.2875], ["O", "2c", 0.5, 0, 0.6693]], "relaxed_in": "r²SCAN+U (U = 2.4 eV on Ni and 2.5 eV on Fe)", "starting_structure": "a calculated one from the Open Quantum Materials Database"}, "ground_state": {"method": "r²SCAN+U", "program": "dft", "energy_above_hull_meV_per_atom": 33, "band_gap_eV": 1.28, "magnetic_order": "antiferromagnetic"}, "run_times": {"this_property": ["HSE06 single point with band energies (18 atoms, 36 k-points, bands at 7 k-points, spin-polarised): 60 s on 16 vCPUs (Intel Xeon)."]}}